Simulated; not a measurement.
{"formula": "Nb3AsTe3", "space_group": "P6_3/m", "property": "orbital make-up of the electronic states", "method": {"name": "r²SCAN, with Löwdin's projections of the states", "program": "our DFT code", "known_error": "In our tests on 61 crystals, our DFT code and VASP agreed within 0.05 eV on a centre and 1 point on a share nine times in ten, but another choice of orbitals often changes a share by 10 to 60% of itself, and typically moves a centre by 0.1 eV, or by 0.3 for an early metal's d and 0.7 for a metal's p."}, "notes": ["Our DFT code projects the states on free atoms' orbitals, made orthogonal by Löwdin's method, and our own script averages over energy, so counts and shares are approximate.", "A shell's centre is the mean energy of the middle 80% of its filled states, over all its element's atoms, and its marks are the means around their 10% and 90% points. Its count includes its share of the bonds, so a formally empty shell has one too.", "Energies are from the Fermi level, and states are counted down to −17 eV. A shell may have gaps between its marks, so its centre is a mean and needn't be a level. Weight in a distant band can pull a mark far out, and the centre too.", "Densities of states are of both spins, and are converged to about 5%, except beside narrow peaks and in dips. Those at the Fermi level are averaged over about 0.1 eV, so beside a steep edge they take in its tail.", "The rest of the states lies in shells that aren't named, such as most elements' outer s, or in no orbital, as between the atoms. Most metals' empty p shells aren't projected on, so their neighbours' counts and shares take in part of that weight.", "These states are calculated without spin–orbit coupling, which would split Te 5p."], "structure": {"cell": {"a": 10.495, "c": 3.581}, "sites": [["Nb", "6h", 0.5043, 0.1256, 0.25], ["As", "2c", "1/3", "2/3", 0.25], ["Te", "6h", 0.3305, 0.2788, 0.25]], "relaxed_in": "r²SCAN", "starting_structure": "a calculated one from the Materials Project"}, "values": {"filled_shells": {"Nb 4d": {"electrons_per_atom": 4.4, "centre_eV": -2.58, "lower_mark_eV": -6.9, "upper_mark_eV": -0.6}, "As 4s": {"electrons_per_atom": 1.5, "centre_eV": -11.7, "lower_mark_eV": -12.5, "upper_mark_eV": -9.7}, "As 4p": {"electrons_per_atom": 3.6, "centre_eV": -3.86, "lower_mark_eV": -5.7, "upper_mark_eV": -1.8}, "Te 5s": {"electrons_per_atom": 1.7, "centre_eV": -11.85, "lower_mark_eV": -12.7, "upper_mark_eV": -8.0}, "Te 5p": {"electrons_per_atom": 4.1, "centre_eV": -3.56, "lower_mark_eV": -5.5, "upper_mark_eV": -1.6}}, "states_at_the_fermi_level_per_eV_per_atom": 0.35, "mean_states_per_eV_per_atom_in_ranges_from_the_fermi_level": {"−1.5 to 0 eV": 0.55, "−0.3 to 0 eV": 0.37, "0 to 0.3 eV": 0.4, "0 to 1.5 eV": 0.53}, "shares_at_the_fermi_level_percent": {"Nb 4d": 79, "Te 5p": 14, "As 4p": 4, "Te 5s": 1, "the rest": 2}, "states_at_the_fermi_level_per_eV_per_atom_of_its_element": {"Nb 4d": 0.65, "As 4s": 0.003, "As 4p": 0.1, "Te 5s": 0.005, "Te 5p": 0.11}}, "ground_state": {"method": "r²SCAN", "program": "our DFT code", "energy_above_hull_meV_per_atom": 0, "magnetic_order": "none"}, "notes_on_the_results": {"notes": ["Within 1.5 eV of the Fermi level the density of states, per eV and atom and averaged over about 0.1 eV, is highest (1.16) at +0.85 eV. It stays above half of that from +0.53 to +0.97 eV. Within 1.5 eV of the Fermi level it is lowest (0.29) at +1.35 eV."]}, "run_times": {"this_property": ["Our DFT code, r²SCAN single point with density of states (14 atoms, 160 k-points, 1,152-point k-mesh for the density of states): 33 s on 16 vCPUs (AMD EPYC)."]}}